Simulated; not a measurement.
{"material": "amorphous Ge₀.₆Zr₀.₄O₂ on GaN", "family": "amorphous insulators on GaN and silicon carbide", "design": {"channel": "GaN", "host": "Ge", "guest": "Zr", "share": 0.4, "nitrogen": 0}, "what": "one cell of amorphous Ge₀.₆Zr₀.₄O₂", "formula": "Zr14Ge21O70", "method": "Quenched from the melt with the learned potential PET-MAD, which also gave the vibrations, and relaxed with its cell in r²SCAN (our DFT code). The gap with vibrations is from one snapshot, so its difference from the gap at rest is noisy. A gap is at Γ. It passes over one filled level for every 20 anions, and up to as many empty ones that are spread over fewer than ten atoms. The optical permittivity is from r²SCAN in VASP.", "check_against_measurements": {"summary": "Barriers for holes were compared with 18 photoemission values from three groups, mostly of simple oxides on GaN. A change of insulator within one group's values was 0.63 eV off, against 1.03 eV for predicting no change, but among the metal oxides alone it was hardly better than predicting no change. Barriers for electrons failed the same check (1.6 eV off, no better than no change), and oxynitrides, the interface's own dipole and the other properties are unchecked.", "properties": {"barrier for holes": {"bar": "missed, with an error in a change of 0.63 eV, where 0.5 was allowed and predicting no change gives 1.03", "least_change_taken_as_resolved": "0.65 eV"}}, "failed": {"barrier for electrons": "an error in a change of 1.63 eV, against a bar of 0.50 and 1.60 for predicting no change"}}, "known_limit": "Against 12 measured cases on GaN and SiC, ten of this method's conduction edges were within about 0.8 eV, as often high as low. MgO's was about 3 eV too low, and that of an oxide of Al and Ti 1.5 eV too high. So a change in the barrier for electrons between insulators was no better than predicting none.", "caveats": ["By our own rule, a cell is partly crystallised if its cations' strongest Bragg peak is over half a perfect crystal's. Glassy ones have 0.15 to 0.4 of it, and some lie between.", "The hybrid's gaps of these glasses can miss those of real films by about 2 eV either way. Silica's is 9.9 eV against a measured 8.9 (Afanas'ev and Stesmans, 2000), and MgO's barriers on GaN are 2.3 eV for holes and 0.1 for electrons, against a measured 1.2 and 2.8 (Supardan and colleagues, 2019)."], "quench_ps": 13.8, "partly_crystallised": false, "density_g_cm3": 4.388, "optical_permittivity_zz": 3.36, "gap_ev": {"r2scan": 4.048, "hse06": 5.207, "dielectric_dependent_pbe0": 6.457, "dielectric_dependent_pbe0_with_vibrations": 6.075}, "cations": {"Ge": {"anions_around": 4.238, "median_bond_angstrom": 1.763}, "Zr": {"anions_around": 6.357, "median_bond_angstrom": 2.144}}, "largest_force_left_ev_angstrom": 0.053, "structure_from_learned_potential": {"lattice_angstrom": [[11.432, 0.0, 0.0], [0.0, 11.432, 0.0], [0.0, 0.0, 11.432]], "sites_fractional": [["Ge", 0.8505, 0.2682, 0.3663], ["O", 0.1622, 0.0016, 0.1486], ["Ge", 0.4488, 0.2519, 0.182], ["Zr", 0.7411, 0.8205, 0.4674], ["Ge", 0.0163, 0.836, 0.5725], ["O", 0.2174, 0.0887, 0.3755], ["O", 0.9946, 0.2608, 0.4163], ["Zr", 0.1148, 0.1068, 0.5166], ["Zr", 0.4435, 0.775, 0.5107], ["O", 0.8092, 0.4281, 0.7368], ["Zr", 0.2461, 0.858, 0.7188], ["O", 0.3261, 0.7124, 0.4011], ["O", 0.4546, 0.0913, 0.7684], ["O", 0.4012, 0.8541, 0.826], ["O", 0.0064, 0.6254, 0.7714], ["O", 0.5682, 0.7346, 0.9276], ["O", 0.4234, 0.6613, 0.6486], ["Ge", 0.2764, 0.0389, 0.245], ["O", 0.3375, 0.4952, 0.2839], ["O", 0.9532, 0.1216, 0.6184], ["O", 0.4477, 0.5654, 0.8442], ["Ge", 0.2438, 0.5977, 0.3551], ["O", 0.1652, 0.0039, 0.655], ["Ge", 0.0074, 0.3119, 0.951], ["Ge", 0.1678, 0.904, 0.0301], ["O", 0.1311, 0.2033, 0.7157], ["Zr", 0.5872, 0.6762, 0.7423], ["O", 0.5724, 0.507, 0.2778], ["O", 0.7294, 0.1956, 0.7062], ["O", 0.7818, 0.8415, 0.9664], ["O", 0.1198, 0.3213, 0.0504], ["O", 0.3895, 0.4768, 0.5031], ["O", 0.433, 0.2866, 0.3296], ["O", 0.0557, 0.3946, 0.8285], ["Ge", 0.5115, 0.9598, 0.8209], ["O", 0.6001, 0.4067, 0.4565], ["O", 0.5977, 0.2579, 0.1483], ["Zr", 0.2048, 0.4412, 0.1404], ["Ge", 0.572, 0.5732, 0.134], ["O", 0.0501, 0.8051, 0.0562], ["O", 0.2923, 0.528, 0.9873], ["O", 0.5991, 0.8402, 0.1555], ["Ge", 0.7106, 0.4924, 0.3871], ["Ge", 0.4581, 0.4306, 0.3747], ["O", 0.0291, 0.952, 0.4744], ["Ge", 0.6948, 0.1414, 0.1775], ["O", 0.8215, 0.1651, 0.2602], ["O", 0.7666, 0.2302, 0.4937], ["Ge", 0.6359, 0.8493, 0.0085], ["O", 0.8585, 0.3294, 0.9764], ["O", 0.788, 0.4897, 0.5245], ["O", 0.8945, 0.7426, 0.5418], ["O", 0.151, 0.9541, 0.8841], ["Zr", 0.808, 0.86, 0.7956], ["Zr", 0.6899, 0.3666, 0.6265], ["O", 0.7353, 0.6441, 0.3656], ["O", 0.1844, 0.3004, 0.5287], ["O", 0.711, 0.6403, 0.122], ["O", 0.6184, 0.7388, 0.5693], ["O", 0.1368, 0.5464, 0.4499], ["Zr", 0.3819, 0.7099, 0.9563], ["O", 0.1762, 0.6266, 0.2127], ["O", 0.365, 0.1289, 0.1561], ["O", 0.5668, 0.4664, 0.0238], ["Zr", 0.8866, 0.5605, 0.6638], ["Ge", 0.1232, 0.3515, 0.6794], ["O", 0.761, 0.9743, 0.5543], ["O", 0.448, 0.6553, 0.1147], ["O", 0.0732, 0.5544, 0.0292], ["O", 0.3997, 0.341, 0.8486], ["O", 0.7966, 0.8437, 0.2978], ["Ge", 0.0951, 0.3925, 0.4383], ["O", 0.2314, 0.463, 0.7187], ["Ge", 0.8027, 0.1142, 0.5981], ["Ge", 0.0532, 0.6714, 0.1275], ["O", 0.7682, 0.6867, 0.7469], ["Ge", 0.7933, 0.7065, 0.2337], ["O", 0.3795, 0.9272, 0.2768], ["Ge", 0.5313, 0.925, 0.2632], ["O", 0.1475, 0.766, 0.6056], ["O", 0.9875, 0.1649, 0.9103], ["O", 0.6161, 0.2422, 0.8947], ["Zr", 0.412, 0.4763, 0.6757], ["O", 0.2335, 0.7112, 0.8399], ["O", 0.6008, 0.0596, 0.2676], ["Zr", 0.1395, 0.5645, 0.8538], ["O", 0.8438, 0.0346, 0.8141], ["O", 0.2963, 0.8278, 0.0485], ["O", 0.3717, 0.8962, 0.6], ["O", 0.7522, 0.0917, 0.0478], ["O", 0.6317, 0.8864, 0.7547], ["O", 0.5961, 0.5114, 0.6849], ["O", 0.5679, 0.8536, 0.3936], ["Ge", 0.4266, 0.4453, 0.9616], ["O", 0.9711, 0.884, 0.718], ["O", 0.5125, 0.3077, 0.6602], ["Ge", 0.5038, 0.2346, 0.7961], ["O", 0.8063, 0.4024, 0.3062], ["O", 0.5611, 0.9781, 0.9649], ["O", 0.3727, 0.3562, 0.0938], ["Zr", 0.7831, 0.1848, 0.9039], ["O", 0.9338, 0.6505, 0.2169], ["O", 0.1268, 0.3905, 0.285], ["Zr", 0.0332, 0.0581, 0.7791], ["O", 0.0149, 0.4266, 0.5909]]}, "structure_after_r2scan": {"lattice_angstrom": [[11.433, 0.011, -0.019], [0.011, 11.408, 0.14], [-0.019, 0.14, 11.382]], "sites_fractional": [["Ge", 0.85, 0.266, 0.3664], ["O", 0.1672, 0.0086, 0.1348], ["Ge", 0.4539, 0.2535, 0.1836], ["Zr", 0.7412, 0.8224, 0.4679], ["Ge", 0.0136, 0.8345, 0.5717], ["O", 0.2168, 0.0868, 0.361], ["O", 0.9954, 0.2569, 0.4132], ["Zr", 0.1095, 0.1, 0.4974], ["Zr", 0.4437, 0.7762, 0.5083], ["O", 0.806, 0.4255, 0.7409], ["Zr", 0.2441, 0.8629, 0.7139], ["O", 0.3254, 0.7127, 0.4011], ["O", 0.4475, 0.0933, 0.7692], ["O", 0.396, 0.8563, 0.8255], ["O", 0.0086, 0.6285, 0.763], ["O", 0.5669, 0.7342, 0.9262], ["O", 0.4244, 0.6608, 0.6473], ["Ge", 0.281, 0.0383, 0.2334], ["O", 0.3399, 0.4962, 0.2848], ["O", 0.96, 0.1284, 0.6181], ["O", 0.4463, 0.5664, 0.8443], ["Ge", 0.2458, 0.5957, 0.3575], ["O", 0.166, 0.014, 0.6453], ["Ge", 0.0049, 0.309, 0.9549], ["Ge", 0.1673, 0.9036, 0.0253], ["O", 0.1377, 0.21, 0.751], ["Zr", 0.5881, 0.6739, 0.7435], ["O", 0.5749, 0.5052, 0.2766], ["O", 0.7305, 0.1957, 0.7079], ["O", 0.7802, 0.8445, 0.9567], ["O", 0.1165, 0.3237, 0.0556], ["O", 0.3893, 0.4742, 0.5038], ["O", 0.4358, 0.2847, 0.3316], ["O", 0.0471, 0.3994, 0.8324], ["Ge", 0.5075, 0.9602, 0.8182], ["O", 0.6002, 0.4063, 0.459], ["O", 0.6028, 0.2612, 0.1507], ["Zr", 0.2035, 0.442, 0.1434], ["Ge", 0.5749, 0.5726, 0.1313], ["O", 0.0474, 0.8096, 0.0578], ["O", 0.2904, 0.5288, 0.9876], ["O", 0.6038, 0.8395, 0.1539], ["Ge", 0.7111, 0.4918, 0.3873], ["Ge", 0.4591, 0.429, 0.3757], ["O", 0.0211, 0.9503, 0.4674], ["Ge", 0.6969, 0.1409, 0.1772], ["O", 0.8231, 0.1632, 0.2611], ["O", 0.7675, 0.226, 0.4947], ["Ge", 0.6366, 0.8485, 0.0044], ["O", 0.8551, 0.3247, 0.9804], ["O", 0.7882, 0.488, 0.526], ["O", 0.8934, 0.7405, 0.5416], ["O", 0.1536, 0.9535, 0.8778], ["Zr", 0.8063, 0.865, 0.7845], ["Zr", 0.6877, 0.3651, 0.629], ["O", 0.7335, 0.6447, 0.3658], ["O", 0.1791, 0.2907, 0.5386], ["O", 0.7134, 0.6422, 0.1208], ["O", 0.6199, 0.7384, 0.5691], ["O", 0.1412, 0.5423, 0.4552], ["Zr", 0.3797, 0.7104, 0.9551], ["O", 0.1751, 0.626, 0.2152], ["O", 0.3754, 0.129, 0.1506], ["O", 0.5683, 0.4667, 0.0226], ["Zr", 0.8836, 0.5586, 0.6665], ["Ge", 0.1228, 0.3485, 0.6876], ["O", 0.7704, 0.9689, 0.5692], ["O", 0.4493, 0.6534, 0.113], ["O", 0.0731, 0.5592, 0.0303], ["O", 0.399, 0.342, 0.8523], ["O", 0.7979, 0.845, 0.2987], ["Ge", 0.0952, 0.3898, 0.4453], ["O", 0.2295, 0.4623, 0.7215], ["Ge", 0.8083, 0.1134, 0.6051], ["Ge", 0.0528, 0.6736, 0.1291], ["O", 0.7679, 0.6867, 0.7477], ["Ge", 0.793, 0.7088, 0.2339], ["O", 0.3809, 0.9244, 0.2703], ["Ge", 0.533, 0.9243, 0.2579], ["O", 0.1496, 0.7719, 0.5985], ["O", 0.9835, 0.1612, 0.9181], ["O", 0.6137, 0.2379, 0.8959], ["Zr", 0.4107, 0.4766, 0.6775], ["O", 0.2305, 0.713, 0.8372], ["O", 0.6015, 0.0587, 0.2671], ["Zr", 0.1373, 0.5655, 0.8535], ["O", 0.8468, 0.0371, 0.809], ["O", 0.2922, 0.8227, 0.0496], ["O", 0.3724, 0.8968, 0.5968], ["O", 0.75, 0.0864, 0.0488], ["O", 0.6266, 0.889, 0.7514], ["O", 0.595, 0.5094, 0.6881], ["O", 0.5694, 0.8542, 0.3916], ["Ge", 0.4258, 0.4474, 0.9634], ["O", 0.9739, 0.886, 0.7148], ["O", 0.51, 0.308, 0.6626], ["Ge", 0.499, 0.234, 0.7999], ["O", 0.8072, 0.4027, 0.3075], ["O", 0.5569, 0.9762, 0.9626], ["O", 0.3737, 0.3589, 0.0972], ["Zr", 0.783, 0.1834, 0.9046], ["O", 0.9337, 0.6526, 0.2194], ["O", 0.13, 0.39, 0.292], ["Zr", 0.0384, 0.0657, 0.7798], ["O", 0.0138, 0.4217, 0.5935]]}, "run_times": ["r²SCAN and HSE06 on the channel's crystal in our DFT code (4 atoms): 11 s on 16 vCPUs (Intel Xeon).", "melt, quench and vibrations of the glass with PET-MAD, 6 runs (105 atoms): 1,312 to 3,438 s each on 4 vCPUs (AMD EPYC, Intel Xeon).", "r²SCAN relaxation of the glass in our DFT code, 6 runs (105 atoms): 125 to 722 s each on 16 vCPUs (AMD EPYC, Intel Xeon).", "levels of the glass in our DFT code, once with HSE06 and twice with dielectric-dependent PBE0, 6 runs (105 atoms): 249 to 643 s each on 16 vCPUs (AMD EPYC, Intel Xeon).", "melt and quench of the insulator on the channel with PET-MAD, 10 runs (291 atoms): 781 to 3,903 s each on 16 vCPUs (AMD EPYC, Intel Xeon).", "r²SCAN relaxation of the stack in our DFT code, 10 runs (381 atoms): 329 to 921 s each on 16 vCPUs (AMD EPYC, Intel Xeon)."]}